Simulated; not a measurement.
{"formula": "Y2Sc2CBi2", "space_group": "I4/mmm", "property": "Bader charges", "method": {"name": "r²SCAN, with Bader's analysis of the density", "program": "our DFT code", "known_error": "In our tests on over 100 crystals, our DFT code's and VASP's mean charges of an element differed by 0.01 e in the median, and by about 0.3 e at most, in perchlorates, where our DFT code's match a calculation with all the electrons."}, "notes": ["A Bader charge is not an oxidation state: in a salt it's usually smaller, and in an alloy it also counts how the atoms share the space.", "Our own script averages the atoms' charges, and gives any maximum of the density on a bond between two like atoms of a non-metal or metalloid to those atoms.", "Electrons between the atoms, as in an electride, count as an atom's unless the density has a maximum there.", "The values leave out spin–orbit coupling."], "caution": "The crystal's structure or ground state is in some doubt; see the notes after the results.", "values": {"mean_charges_e": {"Y": 1.6, "Sc": 1.51, "C": -2.32, "Bi": -1.95}, "mean_basin_volumes_Å3": {"Y": 17.8, "Sc": 11.7, "C": 18.0, "Bi": 44.0}}, "structure": {"cell": {"a": 4.549, "c": 15.95}, "sites": [["Y", "4e", 0, 0, 0.1574], ["Sc", "4c", 0, 0.5, 0], ["C", "2a", 0, 0, 0], ["Bi", "4e", 0, 0, 0.3602]], "relaxed_in": "r²SCAN", "starting_structure": "a calculated one from the Alexandria database"}, "ground_state": {"method": "r²SCAN", "program": "our DFT code", "energy_above_hull_meV_per_atom": 0, "magnetic_order": "ferromagnetic"}, "notes_on_the_results": {"notes": ["The remaining notes are on the crystal's structure and ground state.", "DFT often gives a metal weak moments that the real one lacks, so this one's may not be real."]}, "run_times": {"this_property": ["Our DFT code, r²SCAN single point with Bader charges (7 atoms, 512 k-points, spin-polarised): 53 s on 4 vCPUs (AMD EPYC)."]}}